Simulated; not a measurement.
{"formula": "Rb3La2ErSe6", "space_group": "C2/m", "property": "refractive index and optical absorption", "method": {"name": "r²SCAN+rVV10 by independent particles, moved to HSE06's gap, without excitons, local fields, phonons or spin–orbit coupling", "program": "our DFT code", "known_error": "We have no test with 4f electrons held in the core, and in our tests on 54 other crystals with direct gaps over 1.2 eV, it missed the refractive index measured below the gap by 3% on average."}, "notes": ["The 4f electrons of Er are held in the core, so every transition from or to them is missing, and the real crystal can absorb light below these onsets. r²SCAN+rVV10 misplaces the f levels of La, so the transitions from or to them are unreliable.", "The onsets share the error of HSE06's gap. In our tests on six semiconductors with 4f electrons in the core, HSE06's gap was narrower than the measured one, mostly an edge of absorption, by 0.35 eV on average and by up to 0.6.", "Coordinates of k are in the reciprocal axes of the conventional cell.", "The remaining notes are on the crystal's structure and ground state.", "Er is calculated as trivalent, with its 4f electrons held in the core, so their moment and levels are left out. Its PAW file is pslibrary's, regenerated with an added f projector that was set by agreement with VASP.", "The gap in r²SCAN+rVV10 is usually too narrow, but the 4f levels that are left out, above all Pr's and Tb's, can really lie inside a wide gap, and make the real one narrower still."], "values": {"refractive_index_at_long_wavelengths": 2.24, "electronic_permittivity": 5.01, "refractive_index_at_589_nm": 2.38, "refractive_index_at_589_nm_by_polarisation": {"perpendicular to the ab plane": 2.27, "along b": 2.43, "along a": 2.43}, "birefringence_at_long_wavelengths": 0.113, "birefringence_at_589_nm": 0.153, "abbe_number": 11, "onset_of_direct_absorption_at_1_per_μm_eV": 3.36, "onset_above_band_gap_eV": 0.44, "onset_of_direct_absorption_at_10_per_μm_eV": 3.49, "direct_absorption_at_589_nm_per_μm": 0, "efficiency_of_an_ideal_solar_cell_0.5_μm_thick_by_direct_absorption_percent": 1.7}, "structure": {"cell": {"a": 7.526, "b": 13.035, "c": 8.278, "beta": 107.67}, "sites": [["Rb", "2a", 0, 0, 0], ["Rb", "4g", 0, 0.3307, 0], ["La", "4h", 0, 0.1664, 0.5], ["Er", "2d", 0, 0.5, 0.5], ["Se", "4i", 0.2487, 0, 0.7021], ["Se", "8j", 0.2265, 0.3405, 0.7012]], "relaxed_in": "r²SCAN+rVV10", "starting_structure": "a calculated one from the Alexandria database"}, "ground_state": {"method": "r²SCAN+rVV10", "program": "our DFT code", "energy_above_hull_meV_per_atom": 9, "magnetic_order_without_4f_moments": "none"}, "notes_on_the_results": {"notes": ["Every transition is moved up by 0.48 eV, which makes the least direct gap 3.22 eV, as in HSE06. The band gap in HSE06 is 2.91 eV, and without phonons nothing is absorbed between the two.", "The transition across r²SCAN+rVV10's least direct gap, at the zone-boundary point k = (0.5, 0.5, −0.5), is forbidden or nearly so: its Kane energy 2|p|²/m is under 0.01 eV. The first transition at that point whose mean Kane energy is 1 eV or more lies 0.14 eV higher.", "The polarisations' onsets lie close together: their spread, from where one reaches 1 per μm to where all do, is 0.06 eV.", "Up to 10 eV, the mean ε₂, smoothed by 0.1 eV, has peaks of 5.8 at 4.0 eV, 5.9 at 4.5 eV and 7.4 at 7.2 eV.", "Sunlight (AM1.5G) offers 2.4 mA/cm² above the band gap of 2.91 eV, of which a film 500 nm thick on a mirror, with no reflection at its front, absorbs 0.7 by direct transitions. With only the radiative loss of a perfect absorber with that gap, a film's efficiency would be 1.7%. With so indirect a gap a real film also absorbs with a phonon's help, as silicon does, and could be far more efficient."]}, "run_times": {"this_property": ["Our DFT code, HSE06 single point with band energies (12 atoms, 3×3×3 k-mesh, bands at 5 k-points): 4.2 min on 16 vCPUs (Intel Xeon).", "Our DFT code, r²SCAN+rVV10 single point with independent-particle optics (12 atoms, 45 k-points, 175 bands, k·p interpolation between the k-points): 3.5 min on 4 vCPUs (Intel Xeon).", "Our DFT code, r²SCAN+rVV10 single point with independent-particle optics (12 atoms, 45 k-points, 1 k-point for the optics, 57 empty bands): 71 s on 4 vCPUs (Intel Xeon).", "Together these used 87 vCPU-minutes."]}}